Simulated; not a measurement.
{"material": "amorphous Al₀.₈Si₀.₂O₁.₆ on InSb", "family": "amorphous insulators on silicon, germanium and other cubic channels", "design": {"channel": "InSb", "host": "Al", "guest": "Si", "share": 0.2, "nitrogen": 0}, "what": "one periodic stack of amorphous Al₀.₈Si₀.₂O₁.₆ and InSb(001), with two interfaces", "formula": "Al64In48O140Sb40Si16", "method": "A stack is periodic, with two abrupt interfaces on InSb(001), and has no native oxide, interlayer, hydrogen or fixed charge. Both of the channel's faces end in In. The insulator has just enough extra anions to take the electrons of the faces' cut bonds. The insulator was melted and quenched between the faces by the learned potential PET-MAD, with every mass set to 25 u, under restraints that keep the channel whole, its back bonds free of anions, the anions apart and the film unpolarised. Then r²SCAN relaxed it for up to about eight steps at one k-point, with the channel's inner planes held, and lined up the two sides by the potentials at their atoms. The insulator's edges are medians over 6 cells of the glass alone, which PET-MAD quenched and r²SCAN relaxed. They are from PBE0 with 1/ε∞ of exact exchange, in one snapshot of PET-MAD's zero-point and 300 K vibrations. The channel's edges are HSE06's at r²SCAN's lattice, with the valence edge raised as spin–orbit coupling raises r²SCAN's. The code is our DFT code, but for the channel's lattice and spin–orbit shift and the glass's ε∞, which are VASP's.", "check_against_measurements": {"summary": "This method failed its check, against internal photoemission from one group on 12 channels and photoemission from seven groups on silicon. Between channels, a change in the insulator's conduction edge over the channel's valence edge was 0.68 eV off (root mean square), where 0.5 was allowed and predicting no change gives 0.70. A change of insulator was 0.69 eV off for electrons, against 0.64, and 0.87 for holes, against 0.92. Without silica, both were about twice as far off as predicting no change. Against internal photoemission, the conduction edges of insulators other than silica lay 0.5 eV too low on silicon, on average, and 0.5 eV too high on germanium. Barriers for holes were 0.7 eV too high on average, and Al₂O₃'s and HfO₂'s on silicon 0.9 to 2.3 eV too high. Nine of the alloy channels weren't compared, SiGe among them. The channel's gap, which the barrier for electrons subtracts, is unchecked, as are the density, the permittivity and the bonds.", "properties": {}}, "caveats": ["The potential feels no long-range field, and it sets where the ions near the interface end up, and so the interface's dipole. Melting eight pairs again in r²SCAN moved their mean barriers by up to 0.7 eV, and the standard errors leave that out.", "A stack has a gap if r²SCAN gives it over 0.3 eV at its one k-point. The others are averaged in, and the mean is unsound if they are the majority.", "By our own rule, a cell is partly crystallised if its cations' strongest Bragg peak is over half a perfect crystal's. Glassy ones have 0.15 to 0.4 of it, and some lie between.", "The hybrid's gaps of these glasses can miss those of real films by about 2 eV either way. Silica's is 9.9 eV against a measured 8.9 (Afanas'ev and Stesmans, 2000)."], "caution": "Some of these results are doubtful; see the notes after them.", "against_photoemission": "This very pair wasn't compared. In the check's Al₂O₃ on InSb, the insulator's conduction edge over the channel's valence edge is 0.12 eV above one group's measured value, and the barrier for holes is 0.94 eV above what follows from that group's gap of the insulator. This design may miss by another amount.", "this_stack": {"electron_barrier_ev": 3.554, "hole_barrier_ev": 3.962, "r2scan_gap_at_one_k_point_ev": 0.923}, "mean_of_all_stacks": {"electron_barrier_ev": 3.478, "hole_barrier_ev": 4.039, "percent_with_a_gap": 100.0}, "partly_crystallised": false, "strongest_bragg_peak_of_the_cations": 0.143, "mean_atom_of_the_channel_faces": {"bonds_to_insulator_anions": 2.312, "bonds_to_insulator_cations": 0.5, "bonds_along_the_face": 0.0, "share_with_under_four_bonds": 0.0}, "largest_force_left_ev_angstrom": 0.166, "quench_ps": 13.8, "structure_from_learned_potential": {"lattice_angstrom": [[13.113, 0.0, 0.0], [0.0, 13.113, 0.0], [0.0, 0.0, 35.279]], "sites_fractional": [["In", 0.0271, 0.9144, 0.4727], ["In", 0.2706, 0.3075, 0.4506], ["In", 0.9987, 0.5228, 0.4662], ["In", 0.2774, 0.7579, 0.4641], ["In", 0.4752, 0.9746, 0.4542], ["In", 0.7754, 0.2238, 0.4727], ["In", 0.5033, 0.4987, 0.4656], ["In", 0.7604, 0.7559, 0.4695], ["Sb", 0.1129, 0.4008, 0.4125], ["Sb", 0.3712, 0.1344, 0.4177], ["Sb", 0.1405, 0.8582, 0.4099], ["Sb", 0.3821, 0.6206, 0.4166], ["Sb", 0.6407, 0.3671, 0.4265], ["Sb", 0.9035, 0.1082, 0.4248], ["Sb", 0.6346, 0.8735, 0.4177], ["Sb", 0.8693, 0.632, 0.4173], ["In", 0.9953, 0.2466, 0.3736], ["In", 0.251, 0.0057, 0.3701], ["In", 0.9954, 0.7473, 0.3697], ["In", 0.2546, 0.5076, 0.369], ["In", 0.5109, 0.2582, 0.374], ["In", 0.7617, 0.0115, 0.3745], ["In", 0.504, 0.7518, 0.3717], ["In", 0.7471, 0.4968, 0.374], ["Sb", 0.125, 0.125, 0.3252], ["Sb", 0.375, 0.375, 0.3252], ["Sb", 0.125, 0.625, 0.3252], ["Sb", 0.375, 0.875, 0.3252], ["Sb", 0.625, 0.125, 0.3252], ["Sb", 0.875, 0.375, 0.3252], ["Sb", 0.625, 0.625, 0.3252], ["Sb", 0.875, 0.875, 0.3252], ["In", 0.0, 0.0, 0.2788], ["In", 0.25, 0.25, 0.2788], ["In", 0.0, 0.5, 0.2788], ["In", 0.25, 0.75, 0.2788], ["In", 0.5, 0.0, 0.2788], ["In", 0.75, 0.25, 0.2788], ["In", 0.5, 0.5, 0.2788], ["In", 0.75, 0.75, 0.2788], ["Sb", 0.125, 0.375, 0.2323], ["Sb", 0.375, 0.125, 0.2323], ["Sb", 0.125, 0.875, 0.2323], ["Sb", 0.375, 0.625, 0.2323], ["Sb", 0.625, 0.375, 0.2323], ["Sb", 0.875, 0.125, 0.2323], ["Sb", 0.625, 0.875, 0.2323], ["Sb", 0.875, 0.625, 0.2323], ["In", 0.0, 0.25, 0.1858], ["In", 0.25, 0.0, 0.1858], ["In", 0.0, 0.75, 0.1858], ["In", 0.25, 0.5, 0.1858], ["In", 0.5, 0.25, 0.1858], ["In", 0.75, 0.0, 0.1858], ["In", 0.5, 0.75, 0.1858], ["In", 0.75, 0.5, 0.1858], ["Sb", 0.125, 0.125, 0.1394], ["Sb", 0.375, 0.375, 0.1394], ["Sb", 0.125, 0.625, 0.1394], ["Sb", 0.375, 0.875, 0.1394], ["Sb", 0.625, 0.125, 0.1394], ["Sb", 0.875, 0.375, 0.1394], ["Sb", 0.625, 0.625, 0.1394], ["Sb", 0.875, 0.875, 0.1394], ["In", 0.9999, 0.9972, 0.0904], ["In", 0.2436, 0.2578, 0.0962], ["In", 0.9947, 0.504, 0.0917], ["In", 0.2418, 0.7538, 0.0912], ["In", 0.4963, 0.0015, 0.0957], ["In", 0.7613, 0.2426, 0.094], ["In", 0.4896, 0.5134, 0.0932], ["In", 0.7497, 0.7477, 0.0955], ["Sb", 0.1292, 0.3766, 0.0458], ["Sb", 0.3517, 0.1146, 0.0553], ["Sb", 0.113, 0.8701, 0.04], ["Sb", 0.3763, 0.6429, 0.0451], ["Sb", 0.6139, 0.3604, 0.0563], ["Sb", 0.8839, 0.1297, 0.0412], ["Sb", 0.618, 0.8711, 0.0528], ["Sb", 0.846, 0.6103, 0.0466], ["In", 0.0523, 0.2202, 0.9975], ["In", 0.256, 0.003, 0.9962], ["In", 0.9635, 0.7374, 0.0006], ["In", 0.2675, 0.4912, 0.9997], ["In", 0.507, 0.2097, 0.0167], ["In", 0.717, 0.0187, 0.0108], ["In", 0.4618, 0.829, 0.9995], ["In", 0.7307, 0.4559, 0.003], ["O", 0.2341, 0.6197, 0.7095], ["O", 0.9671, 0.1477, 0.576], ["O", 0.7614, 0.9371, 0.962], ["O", 0.2221, 0.4453, 0.6313], ["Al", 0.3878, 0.2082, 0.5874], ["O", 0.0559, 0.5815, 0.7594], ["O", 0.8185, 0.1238, 0.9178], ["O", 0.7024, 0.1782, 0.8609], ["O", 0.1635, 0.8478, 0.4963], ["O", 0.8907, 0.7007, 0.8712], ["O", 0.7638, 0.4798, 0.5314], ["O", 0.8953, 0.3027, 0.609], ["O", 0.5541, 0.89, 0.9499], ["Al", 0.3255, 0.6157, 0.5647], ["O", 0.5167, 0.3527, 0.7582], ["O", 0.3861, 0.3941, 0.4837], ["Si", 0.8075, 0.2066, 0.8831], ["Al", 0.7496, 0.5984, 0.551], ["O", 0.251, 0.6874, 0.7758], ["O", 0.8552, 0.6074, 0.7877], ["O", 0.1382, 0.7897, 0.574], ["O", 0.1678, 0.0327, 0.9012], ["O", 0.8388, 0.7637, 0.7411], ["O", 0.9517, 0.4417, 0.5488], ["Al", 0.1136, 0.5843, 0.9498], ["Al", 0.8654, 0.9064, 0.5316], ["O", 0.3583, 0.796, 0.8285], ["O", 0.1212, 0.3109, 0.5795], ["Al", 0.5435, 0.778, 0.925], ["O", 0.8007, 0.3275, 0.8997], ["O", 0.0098, 0.7011, 0.7102], ["O", 0.2007, 0.0459, 0.6693], ["Al", 0.4867, 0.3669, 0.6482], ["O", 0.3158, 0.2641, 0.5503], ["Al", 0.1695, 0.076, 0.8521], ["Si", 0.8534, 0.7587, 0.5961], ["O", 0.5256, 0.4756, 0.6248], ["Al", 0.4656, 0.3228, 0.8602], ["Al", 0.2886, 0.3482, 0.6563], ["Al", 0.5629, 0.6761, 0.5393], ["O", 0.0603, 0.8855, 0.682], ["O", 0.4672, 0.3511, 0.9087], ["O", 0.688, 0.3078, 0.7889], ["Al", 0.0128, 0.1989, 0.8303], ["Al", 0.1247, 0.1509, 0.6882], ["O", 0.7805, 0.8924, 0.8945], ["Al", 0.8419, 0.2288, 0.5746], ["Al", 0.9745, 0.9595, 0.712], ["Al", 0.2793, 0.3901, 0.8042], ["O", 0.5162, 0.1882, 0.582], ["O", 0.8309, 0.284, 0.5284], ["O", 0.3922, 0.8566, 0.4838], ["O", 0.6914, 0.2382, 0.7226], ["O", 0.6137, 0.4909, 0.9577], ["O", 0.0698, 0.2157, 0.6513], ["O", 0.4181, 0.9793, 0.9889], ["O", 0.028, 0.5586, 0.8343], ["O", 0.2468, 0.9005, 0.9529], ["Al", 0.6421, 0.0223, 0.5228], ["Al", 0.3962, 0.078, 0.875], ["O", 0.2888, 0.8765, 0.7075], ["O", 0.2347, 0.874, 0.6287], ["Si", 0.2375, 0.9268, 0.909], ["Si", 0.3244, 0.6412, 0.739], ["Si", 0.6714, 0.8122, 0.7907], ["Si", 0.5576, 0.5338, 0.8451], ["Al", 0.0584, 0.085, 0.7619], ["O", 0.8379, 0.3913, 0.9694], ["O", 0.342, 0.3502, 0.8455], ["Al", 0.4769, 0.8813, 0.8429], ["Al", 0.0337, 0.8759, 0.8028], ["Al", 0.5721, 0.9971, 0.7489], ["Al", 0.7254, 0.5924, 0.7748], ["Si", 0.6182, 0.1285, 0.5944], ["O", 0.3071, 0.3473, 0.7578], ["O", 0.9788, 0.1909, 0.7784], ["O", 0.1846, 0.6915, 0.8364], ["O", 0.7324, 0.7829, 0.596], ["O", 0.8852, 0.3562, 0.7486], ["O", 0.8687, 0.6407, 0.5734], ["O", 0.4432, 0.3089, 0.9745], ["Al", 0.3962, 0.246, 0.9318], ["O", 0.4935, 0.7824, 0.8791], ["O", 0.6335, 0.6013, 0.5774], ["O", 0.9039, 0.1955, 0.8563], ["Al", 0.2464, 0.9836, 0.5914], ["O", 0.1929, 0.4884, 0.8099], ["O", 0.3888, 0.5113, 0.9563], ["O", 0.6684, 0.7181, 0.932], ["Si", 0.7701, 0.847, 0.7194], ["Al", 0.4006, 0.6963, 0.8609], ["O", 0.1766, 0.837, 0.8886], ["O", 0.0761, 0.5269, 0.6738], ["O", 0.308, 0.6642, 0.896], ["O", 0.3425, 0.9527, 0.886], ["Al", 0.2215, 0.8164, 0.5379], ["Al", 0.0157, 0.2523, 0.6105], ["O", 0.2798, 0.4836, 0.5565], ["Al", 0.1479, 0.5687, 0.6367], ["O", 0.4527, 0.5931, 0.8388], ["Al", 0.0822, 0.4354, 0.8353], ["O", 0.6129, 0.0178, 0.5728], ["Si", 0.4069, 0.8535, 0.718], ["O", 0.3825, 0.3031, 0.6232], ["O", 0.724, 0.1786, 0.5831], ["O", 0.8782, 0.7514, 0.9469], ["O", 0.0632, 0.2587, 0.9397], ["O", 0.173, 0.8725, 0.8043], ["O", 0.8899, 0.4091, 0.4772], ["O", 0.2563, 0.2298, 0.6771], ["Si", 0.5414, 0.5891, 0.6098], ["O", 0.4565, 0.9283, 0.7495], ["O", 0.6187, 0.0475, 0.9123], ["Al", 0.4082, 0.4123, 0.7342], ["O", 0.4276, 0.114, 0.9271], ["Al", 0.6113, 0.4182, 0.7875], ["O", 0.539, 0.8111, 0.5519], ["Al", 0.4386, 0.8863, 0.5299], ["O", 0.2597, 0.6558, 0.6085], ["Al", 0.0854, 0.3798, 0.9201], ["Al", 0.1009, 0.596, 0.7129], ["O", 0.6214, 0.0993, 0.6393], ["O", 0.4865, 0.1927, 0.8629], ["O", 0.6872, 0.8991, 0.7546], ["Al", 0.3112, 0.1161, 0.6563], ["O", 0.2685, 0.2437, 0.9138], ["O", 0.2946, 0.7057, 0.5295], ["O", 0.9917, 0.6078, 0.9668], ["O", 0.9095, 0.842, 0.5705], ["Si", 0.0434, 0.0702, 0.5519], ["O", 0.9043, 0.751, 0.6373], ["O", 0.5136, 0.9893, 0.5118], ["O", 0.4502, 0.7161, 0.9527], ["Al", 0.6035, 0.2287, 0.7625], ["O", 0.9702, 0.9983, 0.5246], ["O", 0.6964, 0.6885, 0.5184], ["O", 0.5019, 0.0091, 0.8535], ["Al", 0.1956, 0.9152, 0.6765], ["O", 0.4045, 0.7326, 0.7318], ["Al", 0.3148, 0.3848, 0.5244], ["O", 0.885, 0.8473, 0.4874], ["O", 0.0769, 0.6442, 0.9067], ["Al", 0.5929, 0.1086, 0.8674], ["O", 0.6946, 0.8006, 0.6888], ["Al", 0.1955, 0.2676, 0.7585], ["O", 0.1523, 0.4575, 0.9524], ["Si", 0.1913, 0.7614, 0.6126], ["O", 0.5986, 0.558, 0.8863], ["O", 0.0017, 0.3446, 0.8141], ["O", 0.3175, 0.9092, 0.5565], ["Si", 0.245, 0.7769, 0.8091], ["O", 0.1166, 0.1408, 0.5254], ["O", 0.6574, 0.7036, 0.7705], ["Al", 0.757, 0.3451, 0.7458], ["O", 0.5716, 0.1089, 0.7762], ["Si", 0.8597, 0.4066, 0.5216], ["O", 0.7007, 0.4724, 0.7507], ["O", 0.014, 0.9504, 0.7612], ["Al", 0.129, 0.6058, 0.7999], ["Al", 0.6755, 0.5785, 0.9246], ["Al", 0.0055, 0.7648, 0.6671], ["Al", 0.5374, 0.9908, 0.6607], ["Al", 0.9305, 0.6478, 0.8269], ["O", 0.4979, 0.6032, 0.5068], ["O", 0.6818, 0.1184, 0.4952], ["Al", 0.9882, 0.5675, 0.5564], ["O", 0.3846, 0.5374, 0.751], ["O", 0.4522, 0.6263, 0.5795], ["O", 0.1126, 0.192, 0.8707], ["O", 0.0302, 0.6088, 0.5125], ["Al", 0.1706, 0.4361, 0.5848], ["O", 0.0189, 0.0841, 0.7111], ["O", 0.5697, 0.8526, 0.8108], ["O", 0.1441, 0.3828, 0.8751], ["Al", 0.491, 0.4259, 0.9501], ["O", 0.1939, 0.2815, 0.8096], ["O", 0.7654, 0.8114, 0.8201], ["O", 0.9609, 0.8989, 0.8426], ["O", 0.0884, 0.3384, 0.745], ["O", 0.4229, 0.0558, 0.6631], ["O", 0.3065, 0.1038, 0.6037], ["Al", 0.5181, 0.0248, 0.9516], ["O", 0.5394, 0.4105, 0.835], ["Al", 0.154, 0.1629, 0.9239], ["O", 0.5984, 0.0482, 0.7034], ["Al", 0.3465, 0.6359, 0.9438], ["O", 0.6451, 0.5392, 0.8123], ["Al", 0.9314, 0.6472, 0.9187], ["O", 0.8071, 0.5417, 0.9202], ["O", 0.3909, 0.4011, 0.6851], ["O", 0.5649, 0.2817, 0.6686], ["O", 0.4893, 0.8608, 0.683], ["O", 0.1719, 0.1469, 0.7415], ["Al", 0.7482, 0.0129, 0.9191], ["O", 0.8472, 0.9339, 0.7044], ["O", 0.9685, 0.4418, 0.912], ["O", 0.1643, 0.1204, 0.9731], ["O", 0.5569, 0.6703, 0.643], ["O", 0.2273, 0.6384, 0.9674], ["O", 0.1209, 0.008, 0.5789], ["Al", 0.7675, 0.8183, 0.9369], ["Al", 0.6448, 0.8788, 0.5802], ["O", 0.1965, 0.3412, 0.5046], ["Al", 0.8515, 0.8378, 0.8558], ["O", 0.001, 0.7393, 0.7969], ["Si", 0.8528, 0.4176, 0.925], ["Al", 0.627, 0.1737, 0.6823], ["Al", 0.1776, 0.2485, 0.5396], ["O", 0.7309, 0.9219, 0.5348], ["O", 0.5896, 0.8953, 0.6273], ["O", 0.1159, 0.7126, 0.6444], ["O", 0.0885, 0.5429, 0.5907], ["O", 0.2911, 0.1324, 0.8506], ["Al", 0.5909, 0.7893, 0.6592], ["O", 0.0865, 0.0774, 0.8143], ["Al", 0.9419, 0.6846, 0.7537], ["Al", 0.1775, 0.7086, 0.8855], ["O", 0.5917, 0.099, 0.9867], ["Si", 0.9856, 0.3139, 0.7677], ["Al", 0.232, 0.2684, 0.861]]}, "structure_after_r2scan": {"lattice_angstrom": [[13.113, 0.0, 0.0], [0.0, 13.113, 0.0], [0.0, 0.0, 35.279]], "sites_fractional": [["In", 0.0406, 0.9013, 0.4716], ["In", 0.2762, 0.3044, 0.4499], ["In", 0.002, 0.519, 0.4657], ["In", 0.2896, 0.7502, 0.4642], ["In", 0.4809, 0.9748, 0.4549], ["In", 0.7814, 0.2206, 0.4713], ["In", 0.512, 0.492, 0.4641], ["In", 0.7624, 0.7607, 0.4708], ["Sb", 0.1171, 0.3976, 0.4129], ["Sb", 0.3747, 0.1319, 0.4182], ["Sb", 0.1499, 0.8497, 0.4078], ["Sb", 0.3888, 0.6143, 0.4157], ["Sb", 0.6475, 0.3617, 0.4254], ["Sb", 0.9097, 0.1043, 0.4239], ["Sb", 0.6381, 0.874, 0.4176], ["Sb", 0.8696, 0.6316, 0.4186], ["In", 0.9959, 0.2467, 0.3734], ["In", 0.252, 0.0071, 0.3703], ["In", 0.9938, 0.7459, 0.3698], ["In", 0.2546, 0.5075, 0.3687], ["In", 0.5115, 0.2575, 0.3738], ["In", 0.7638, 0.013, 0.3742], ["In", 0.5055, 0.7528, 0.3718], ["In", 0.7495, 0.4975, 0.374], ["Sb", 0.125, 0.125, 0.3252], ["Sb", 0.375, 0.375, 0.3252], ["Sb", 0.125, 0.625, 0.3252], ["Sb", 0.375, 0.875, 0.3252], ["Sb", 0.625, 0.125, 0.3252], ["Sb", 0.875, 0.375, 0.3252], ["Sb", 0.625, 0.625, 0.3252], ["Sb", 0.875, 0.875, 0.3252], ["In", 0.0, 0.0, 0.2788], ["In", 0.25, 0.25, 0.2788], ["In", 0.0, 0.5, 0.2788], ["In", 0.25, 0.75, 0.2788], ["In", 0.5, 0.0, 0.2788], ["In", 0.75, 0.25, 0.2788], ["In", 0.5, 0.5, 0.2788], ["In", 0.75, 0.75, 0.2788], ["Sb", 0.125, 0.375, 0.2323], ["Sb", 0.375, 0.125, 0.2323], ["Sb", 0.125, 0.875, 0.2323], ["Sb", 0.375, 0.625, 0.2323], ["Sb", 0.625, 0.375, 0.2323], ["Sb", 0.875, 0.125, 0.2323], ["Sb", 0.625, 0.875, 0.2323], ["Sb", 0.875, 0.625, 0.2323], ["In", 0.0, 0.25, 0.1858], ["In", 0.25, 0.0, 0.1858], ["In", 0.0, 0.75, 0.1858], ["In", 0.25, 0.5, 0.1858], ["In", 0.5, 0.25, 0.1858], ["In", 0.75, 0.0, 0.1858], ["In", 0.5, 0.75, 0.1858], ["In", 0.75, 0.5, 0.1858], ["Sb", 0.125, 0.125, 0.1394], ["Sb", 0.375, 0.375, 0.1394], ["Sb", 0.125, 0.625, 0.1394], ["Sb", 0.375, 0.875, 0.1394], ["Sb", 0.625, 0.125, 0.1394], ["Sb", 0.875, 0.375, 0.1394], ["Sb", 0.625, 0.625, 0.1394], ["Sb", 0.875, 0.875, 0.1394], ["In", 0.0007, 0.9958, 0.09], ["In", 0.2446, 0.2567, 0.0951], ["In", 0.9956, 0.5027, 0.0909], ["In", 0.2422, 0.7521, 0.0905], ["In", 0.4965, 0.0013, 0.0956], ["In", 0.7623, 0.2423, 0.0935], ["In", 0.491, 0.5118, 0.093], ["In", 0.7489, 0.7476, 0.0947], ["Sb", 0.1309, 0.3766, 0.0436], ["Sb", 0.3536, 0.1135, 0.0533], ["Sb", 0.1133, 0.8686, 0.0386], ["Sb", 0.3802, 0.6433, 0.0433], ["Sb", 0.6149, 0.3595, 0.0542], ["Sb", 0.8843, 0.1287, 0.0399], ["Sb", 0.6178, 0.8725, 0.0509], ["Sb", 0.8447, 0.6091, 0.0449], ["In", 0.051, 0.2203, 0.996], ["In", 0.2541, 0.0014, 0.9945], ["In", 0.9627, 0.7375, 0.9991], ["In", 0.2694, 0.4929, 0.9974], ["In", 0.508, 0.2098, 0.0143], ["In", 0.7173, 0.02, 0.0081], ["In", 0.4633, 0.8304, 0.9967], ["In", 0.7311, 0.4572, 0.0008], ["O", 0.2406, 0.6132, 0.7084], ["O", 0.9785, 0.1407, 0.5738], ["O", 0.7617, 0.9397, 0.9591], ["O", 0.2302, 0.4385, 0.6306], ["Al", 0.3996, 0.1995, 0.5868], ["O", 0.0616, 0.579, 0.7584], ["O", 0.8171, 0.1256, 0.9146], ["O", 0.7006, 0.179, 0.8578], ["O", 0.1774, 0.8406, 0.4956], ["O", 0.8947, 0.7011, 0.8694], ["O", 0.7727, 0.4741, 0.5306], ["O", 0.9106, 0.301, 0.6054], ["O", 0.5563, 0.8912, 0.9473], ["Al", 0.334, 0.6077, 0.5642], ["O", 0.5222, 0.3461, 0.7572], ["O", 0.3943, 0.3894, 0.4823], ["Si", 0.8057, 0.2083, 0.88], ["Al", 0.7592, 0.5927, 0.5503], ["O", 0.26, 0.6831, 0.7743], ["O", 0.8591, 0.603, 0.7864], ["O", 0.1471, 0.7801, 0.5737], ["O", 0.1617, 0.0335, 0.9001], ["O", 0.8405, 0.7505, 0.7372], ["O", 0.963, 0.4374, 0.5452], ["Al", 0.1156, 0.587, 0.9478], ["Al", 0.8766, 0.9012, 0.5292], ["O", 0.3629, 0.7976, 0.8258], ["O", 0.1335, 0.3031, 0.5781], ["Al", 0.5456, 0.7799, 0.9223], ["O", 0.8008, 0.3296, 0.8961], ["O", 0.016, 0.6949, 0.7086], ["O", 0.2097, 0.0393, 0.6684], ["Al", 0.4955, 0.36, 0.6472], ["O", 0.3293, 0.2548, 0.5489], ["Al", 0.1673, 0.0762, 0.8512], ["Si", 0.8639, 0.7544, 0.5941], ["O", 0.5344, 0.4676, 0.6232], ["Al", 0.4667, 0.3226, 0.8588], ["Al", 0.2979, 0.3412, 0.6552], ["Al", 0.5718, 0.6685, 0.5382], ["O", 0.0692, 0.8796, 0.6808], ["O", 0.468, 0.3511, 0.9071], ["O", 0.6935, 0.3058, 0.7877], ["Al", 0.0124, 0.1981, 0.8281], ["Al", 0.1327, 0.1448, 0.6869], ["O", 0.783, 0.8931, 0.8918], ["Al", 0.8539, 0.2235, 0.5731], ["Al", 0.982, 0.954, 0.7102], ["Al", 0.2825, 0.3878, 0.8029], ["O", 0.5277, 0.1755, 0.5813], ["O", 0.8397, 0.2781, 0.5268], ["O", 0.4019, 0.8525, 0.4828], ["O", 0.6952, 0.233, 0.7219], ["O", 0.6139, 0.4916, 0.9557], ["O", 0.0792, 0.2069, 0.6491], ["O", 0.4145, 0.9774, 0.9837], ["O", 0.0314, 0.5571, 0.8326], ["O", 0.2342, 0.8975, 0.9517], ["Al", 0.653, 0.0155, 0.521], ["Al", 0.3945, 0.0781, 0.8738], ["O", 0.2963, 0.8706, 0.7069], ["O", 0.2434, 0.8666, 0.6282], ["Si", 0.2327, 0.9282, 0.9081], ["Si", 0.3314, 0.6351, 0.7379], ["Si", 0.6807, 0.8098, 0.7887], ["Si", 0.5593, 0.5337, 0.8431], ["Al", 0.0613, 0.0827, 0.7602], ["O", 0.8357, 0.3904, 0.9665], ["O", 0.3427, 0.3489, 0.8445], ["Al", 0.4845, 0.8807, 0.8389], ["Al", 0.0374, 0.8727, 0.8009], ["Al", 0.5802, 0.99, 0.7488], ["Al", 0.7293, 0.589, 0.7734], ["Si", 0.6321, 0.1203, 0.5942], ["O", 0.3103, 0.3439, 0.7565], ["O", 0.982, 0.1901, 0.7757], ["O", 0.1871, 0.6919, 0.8339], ["O", 0.7429, 0.7789, 0.5935], ["O", 0.8884, 0.3541, 0.7456], ["O", 0.8787, 0.6363, 0.5719], ["O", 0.4422, 0.3105, 0.973], ["Al", 0.3954, 0.2474, 0.9306], ["O", 0.4991, 0.7839, 0.8756], ["O", 0.6429, 0.594, 0.5764], ["O", 0.9011, 0.1957, 0.8526], ["Al", 0.2562, 0.9755, 0.5909], ["O", 0.1962, 0.4857, 0.8085], ["O", 0.3893, 0.5123, 0.9535], ["O", 0.6701, 0.7194, 0.9294], ["Si", 0.7765, 0.8388, 0.7164], ["Al", 0.4044, 0.6979, 0.8588], ["O", 0.178, 0.8396, 0.8844], ["O", 0.0811, 0.5191, 0.6733], ["O", 0.3106, 0.6666, 0.8933], ["O", 0.3395, 0.9575, 0.8877], ["Al", 0.2305, 0.8072, 0.5378], ["Al", 0.0278, 0.2452, 0.6083], ["O", 0.2899, 0.4757, 0.5557], ["Al", 0.1532, 0.5595, 0.6364], ["O", 0.4559, 0.5953, 0.8357], ["Al", 0.0843, 0.4335, 0.8339], ["O", 0.633, 0.0098, 0.5716], ["Si", 0.4142, 0.8466, 0.7171], ["O", 0.3916, 0.297, 0.6216], ["O", 0.7364, 0.1735, 0.5825], ["O", 0.8796, 0.7538, 0.9449], ["O", 0.0622, 0.2604, 0.9382], ["O", 0.1764, 0.8681, 0.7995], ["O", 0.8932, 0.4031, 0.4752], ["O", 0.2652, 0.223, 0.6755], ["Si", 0.55, 0.5812, 0.6083], ["O", 0.4642, 0.9212, 0.7484], ["O", 0.6184, 0.0466, 0.9087], ["Al", 0.4142, 0.4052, 0.7335], ["O", 0.4302, 0.1174, 0.9249], ["Al", 0.6153, 0.4152, 0.7865], ["O", 0.5479, 0.804, 0.5507], ["Al", 0.4472, 0.8799, 0.5294], ["O", 0.2707, 0.649, 0.6078], ["Al", 0.0852, 0.3815, 0.9187], ["Al", 0.1071, 0.5899, 0.712], ["O", 0.6344, 0.09, 0.639], ["O", 0.4857, 0.1925, 0.8598], ["O", 0.697, 0.893, 0.7516], ["Al", 0.3199, 0.1094, 0.6553], ["O", 0.2678, 0.2433, 0.9123], ["O", 0.3039, 0.6971, 0.5288], ["O", 0.9936, 0.6102, 0.9646], ["O", 0.9197, 0.8377, 0.5684], ["Si", 0.0552, 0.0627, 0.5502], ["O", 0.9146, 0.7467, 0.6352], ["O", 0.5224, 0.9841, 0.5121], ["O", 0.4514, 0.718, 0.9494], ["Al", 0.6097, 0.2234, 0.7625], ["O", 0.9829, 0.9915, 0.5223], ["O", 0.7048, 0.682, 0.5179], ["O", 0.4979, 0.0087, 0.8507], ["Al", 0.2037, 0.909, 0.6759], ["O", 0.4124, 0.7251, 0.7294], ["Al", 0.3265, 0.3766, 0.5238], ["O", 0.8975, 0.8396, 0.4855], ["O", 0.0796, 0.6468, 0.9045], ["Al", 0.5914, 0.1083, 0.8643], ["O", 0.6998, 0.7958, 0.6857], ["Al", 0.198, 0.2653, 0.7575], ["O", 0.1534, 0.4598, 0.9503], ["Si", 0.2011, 0.753, 0.6124], ["O", 0.5986, 0.5587, 0.8845], ["O", 0.0034, 0.3442, 0.8118], ["O", 0.3269, 0.9006, 0.5562], ["Si", 0.25, 0.775, 0.8064], ["O", 0.1295, 0.1326, 0.5239], ["O", 0.6601, 0.7003, 0.7701], ["Al", 0.7599, 0.3424, 0.7442], ["O", 0.5805, 0.1023, 0.7758], ["Si", 0.8677, 0.4007, 0.5201], ["O", 0.7036, 0.4694, 0.7491], ["O", 0.0169, 0.9479, 0.7596], ["Al", 0.1338, 0.6022, 0.799], ["Al", 0.6756, 0.5797, 0.9229], ["Al", 0.0141, 0.7595, 0.6659], ["Al", 0.5457, 0.9838, 0.6599], ["Al", 0.9334, 0.6463, 0.8254], ["O", 0.5091, 0.6017, 0.5032], ["O", 0.6869, 0.1141, 0.4931], ["Al", 0.9984, 0.5625, 0.555], ["O", 0.3917, 0.5313, 0.7495], ["O", 0.4625, 0.6165, 0.5768], ["O", 0.1107, 0.1928, 0.8688], ["O", 0.0376, 0.607, 0.5111], ["Al", 0.181, 0.4287, 0.5839], ["O", 0.025, 0.0786, 0.7088], ["O", 0.5819, 0.8598, 0.808], ["O", 0.1449, 0.3823, 0.8737], ["Al", 0.4914, 0.4264, 0.9484], ["O", 0.1953, 0.2815, 0.8083], ["O", 0.7758, 0.8095, 0.8173], ["O", 0.9668, 0.8984, 0.8409], ["O", 0.0924, 0.337, 0.743], ["O", 0.4333, 0.0519, 0.6611], ["O", 0.3155, 0.0963, 0.6026], ["Al", 0.5178, 0.0254, 0.9487], ["O", 0.5395, 0.4104, 0.8332], ["Al", 0.1521, 0.164, 0.9227], ["O", 0.6049, 0.0405, 0.7029], ["Al", 0.3479, 0.6372, 0.9414], ["O", 0.6486, 0.5365, 0.8109], ["Al", 0.9339, 0.6497, 0.9171], ["O", 0.8066, 0.5425, 0.9179], ["O", 0.4002, 0.3933, 0.684], ["O", 0.5746, 0.2727, 0.6656], ["O", 0.4944, 0.855, 0.6814], ["O", 0.175, 0.1451, 0.7399], ["Al", 0.7481, 0.014, 0.9162], ["O", 0.8568, 0.9229, 0.7015], ["O", 0.9685, 0.4428, 0.91], ["O", 0.163, 0.1212, 0.9715], ["O", 0.5617, 0.664, 0.6411], ["O", 0.2295, 0.6403, 0.9651], ["O", 0.1317, 0.9989, 0.5771], ["Al", 0.7686, 0.8203, 0.9348], ["Al", 0.6515, 0.8707, 0.5795], ["O", 0.2077, 0.3337, 0.5041], ["Al", 0.8574, 0.8379, 0.8543], ["O", 0.0012, 0.7378, 0.7948], ["Si", 0.8521, 0.4189, 0.9224], ["Al", 0.6335, 0.1657, 0.6821], ["Al", 0.1909, 0.2395, 0.5388], ["O", 0.7411, 0.9129, 0.5286], ["O", 0.5933, 0.888, 0.6255], ["O", 0.1241, 0.704, 0.6436], ["O", 0.0982, 0.5352, 0.5894], ["O", 0.289, 0.1318, 0.8494], ["Al", 0.5938, 0.7828, 0.6577], ["O", 0.0876, 0.0767, 0.8124], ["Al", 0.9469, 0.6789, 0.752], ["Al", 0.18, 0.711, 0.8831], ["O", 0.5911, 0.099, 0.9838], ["Si", 0.9888, 0.3134, 0.7654], ["Al", 0.2318, 0.2675, 0.8599]]}, "definitions": "The barrier for holes is the channel's valence edge less the insulator's, and that for electrons is the insulator's conduction edge less the channel's. By our own rule, the glass's valence edge passes over one filled level for every 20 anions, which in oxides usually puts it 0.2 to 0.7 eV under the highest, and with nitrogen can put it further. Its conduction edge passes over up to as many empty levels that are spread over fewer than ten atoms.", "notes_on_the_results": {"caveats": ["The channel has next to no gap in this calculation, and any that the real one has would lower the barrier for electrons."]}, "run_times": ["r²SCAN and HSE06 on the channel's crystal in our DFT code (8 atoms): 59 s on 16 vCPUs (AMD EPYC).", "melt, quench and vibrations of the glass with PET-MAD, 6 runs (117 atoms): 1,820 to 1,961 s each on 4 vCPUs (AMD EPYC).", "r²SCAN relaxation of the glass in our DFT code, 6 runs (117 atoms): 81 to 266 s each on 16 vCPUs (AMD EPYC).", "levels of the glass in our DFT code, once with HSE06 and twice with dielectric-dependent PBE0, 6 runs (117 atoms): 115 to 319 s each on 16 vCPUs (AMD EPYC).", "melt and quench of the insulator on the channel with PET-MAD, 10 runs (308 atoms): 777 to 3,212 s each on 16 vCPUs (AMD EPYC, Intel Xeon).", "r²SCAN relaxation of the stack in our DFT code, 10 runs (308 atoms): 251 to 1,322 s each on 16 vCPUs (AMD EPYC, Intel Xeon)."]}